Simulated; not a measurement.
{"formula": "Lu2Ti2O7", "space_group": "Fd-3m", "property": "shifts of the vibrations at Γ with pressure", "method": {"name": "harmonic modes at Γ, from force constants by perturbation theory in r²SCAN, in cells with 2% less and more volume, with the shape and atoms relaxed", "program": "The DFT code, with our own scripts for the modes and their slopes", "known_error": "In our tests on 14 insulators without moments, half of 62 measured slopes, all under 10 cm⁻¹ per GPa, were met within 0.4, and nine in ten within 1.1."}, "notes": ["A Grüneisen parameter is −d ln ν/d ln V, and a slope is that times the frequency over the bulk modulus, both at zero pressure and 0 K.", "A line whose frequency is imaginary or zero is given no shift.", "In our tests, two codes' Grüneisen parameters differed by up to 0.15 for lines above 170 cm⁻¹, and mostly by up to 0.4 for those from 90 to 150, and none under 90 was compared. For a line near 90 cm⁻¹ that pressure softens fast, they were −5.9 and −4.4.", "Polar modes are taken at their transverse frequencies.", "A negative frequency is an imaginary one.", "The remaining notes are on the crystal's structure and ground state.", "A real form can lie above another if it is made at high pressure or temperature. DFT can also misrank two forms, as r²SCAN puts rutile above anatase, and hcp Co above bcc.", "In a wide-gap oxide of Ti, V, Nb, Ta, Mo or W, the gap in r²SCAN is typically 0 to 15% below the measured edge of absorption, by our tests."], "caution": "Some of these results are doubtful; see the notes after them.", "values": {"highest_mode_slope_cm-1_per_GPa": 4.6, "highest_mode_gruneisen_parameter": 1.21, "least_gruneisen_parameter_of_modes_from_50_cm-1": 0.02, "modes": [{"frequency_cm-1": -18, "symmetry": "T2u", "allowed_in": "neither Raman nor infrared", "gruneisen_parameter": null, "slope_cm-1_per_GPa": null, "kinetic_energy_and_motion": "Lu 94%"}, {"frequency_cm-1": 51, "symmetry": "Eu", "allowed_in": "neither Raman nor infrared", "gruneisen_parameter": 18.0, "slope_cm-1_per_GPa": 4.3, "kinetic_energy_and_motion": "Lu 96%"}, {"frequency_cm-1": 57, "symmetry": "T1u", "allowed_in": "infrared", "gruneisen_parameter": 18.3, "slope_cm-1_per_GPa": 4.9, "kinetic_energy_and_motion": "Ti 85%"}, {"frequency_cm-1": 65, "symmetry": "T2u", "allowed_in": "neither Raman nor infrared", "gruneisen_parameter": 20.3, "slope_cm-1_per_GPa": 6.2, "kinetic_energy_and_motion": "Ti 94%"}, {"frequency_cm-1": 79, "symmetry": "T1u", "allowed_in": "infrared", "gruneisen_parameter": 12.9, "slope_cm-1_per_GPa": 4.9, "kinetic_energy_and_motion": "Lu 66%, O 34%"}, {"frequency_cm-1": 149, "symmetry": "T1u", "allowed_in": "infrared", "gruneisen_parameter": 3.8, "slope_cm-1_per_GPa": 2.7, "kinetic_energy_and_motion": "O 61%, Lu 35%"}, {"frequency_cm-1": 172, "symmetry": "Eu", "allowed_in": "neither Raman nor infrared", "gruneisen_parameter": 1.03, "slope_cm-1_per_GPa": 0.8, "kinetic_energy_and_motion": "O 77%, Ti 22%"}, {"frequency_cm-1": 219, "symmetry": "T1u", "allowed_in": "infrared", "gruneisen_parameter": 1.28, "slope_cm-1_per_GPa": 1.3, "kinetic_energy_and_motion": "O 83%"}, {"frequency_cm-1": 226, "symmetry": "A2u", "allowed_in": "neither Raman nor infrared", "gruneisen_parameter": 1.97, "slope_cm-1_per_GPa": 2.1, "kinetic_energy_and_motion": "Lu 86%"}, {"frequency_cm-1": 257, "symmetry": "T1g", "allowed_in": "neither Raman nor infrared", "gruneisen_parameter": 1.64, "slope_cm-1_per_GPa": 2.0, "kinetic_energy_and_motion": "O 100%"}, {"frequency_cm-1": 299, "symmetry": "T2u", "allowed_in": "neither Raman nor infrared", "gruneisen_parameter": 1.81, "slope_cm-1_per_GPa": 2.6, "kinetic_energy_and_motion": "O 100%"}, {"frequency_cm-1": 305, "symmetry": "T2g", "allowed_in": "Raman", "gruneisen_parameter": 1.94, "slope_cm-1_per_GPa": 2.8, "kinetic_energy_and_motion": "O 100%"}, {"frequency_cm-1": 330, "symmetry": "Eg", "allowed_in": "Raman", "gruneisen_parameter": 1.96, "slope_cm-1_per_GPa": 3.1, "kinetic_energy_and_motion": "O 100%"}, {"frequency_cm-1": 363, "symmetry": "A2u", "allowed_in": "neither Raman nor infrared", "gruneisen_parameter": 1.97, "slope_cm-1_per_GPa": 3.4, "kinetic_energy_and_motion": "O 71%, Ti 16%"}, {"frequency_cm-1": 375, "symmetry": "T1u", "allowed_in": "infrared", "gruneisen_parameter": 2.16, "slope_cm-1_per_GPa": 3.9, "kinetic_energy_and_motion": "Ti 66%, O 32%; stretches Ti–O"}, {"frequency_cm-1": 409, "symmetry": "A2u", "allowed_in": "neither Raman nor infrared", "gruneisen_parameter": 0.02, "slope_cm-1_per_GPa": 0.0, "kinetic_energy_and_motion": "Ti 83%, O 17%"}, {"frequency_cm-1": 434, "symmetry": "T1u", "allowed_in": "infrared", "gruneisen_parameter": 1.83, "slope_cm-1_per_GPa": 3.8, "kinetic_energy_and_motion": "O 95%"}, {"frequency_cm-1": 451, "symmetry": "T2g", "allowed_in": "Raman", "gruneisen_parameter": 1.31, "slope_cm-1_per_GPa": 2.8, "kinetic_energy_and_motion": "O 100%"}, {"frequency_cm-1": 484, "symmetry": "Eu", "allowed_in": "neither Raman nor infrared", "gruneisen_parameter": 1.31, "slope_cm-1_per_GPa": 3.0, "kinetic_energy_and_motion": "Ti 76%, O 20%; stretches Ti–O"}, {"frequency_cm-1": 513, "symmetry": "A1g", "allowed_in": "Raman", "gruneisen_parameter": 1.07, "slope_cm-1_per_GPa": 2.6, "kinetic_energy_and_motion": "O 100%"}, {"frequency_cm-1": 547, "symmetry": "T1u", "allowed_in": "infrared", "gruneisen_parameter": 1.15, "slope_cm-1_per_GPa": 3.0, "kinetic_energy_and_motion": "O 74%, Ti 25%; stretches Ti–O"}, {"frequency_cm-1": 565, "symmetry": "T1g", "allowed_in": "neither Raman nor infrared", "gruneisen_parameter": 1.86, "slope_cm-1_per_GPa": 5.0, "kinetic_energy_and_motion": "O 100%; stretches Ti–O"}, {"frequency_cm-1": 575, "symmetry": "T2g", "allowed_in": "Raman", "gruneisen_parameter": 1.23, "slope_cm-1_per_GPa": 3.4, "kinetic_energy_and_motion": "O 100%"}, {"frequency_cm-1": 608, "symmetry": "T2u", "allowed_in": "neither Raman nor infrared", "gruneisen_parameter": 1.71, "slope_cm-1_per_GPa": 4.9, "kinetic_energy_and_motion": "O 100%; stretches Ti–O"}, {"frequency_cm-1": 802, "symmetry": "T2g", "allowed_in": "Raman", "gruneisen_parameter": 1.21, "slope_cm-1_per_GPa": 4.6, "kinetic_energy_and_motion": "O 100%; stretches Ti–O"}], "bulk_modulus_GPa": 211}, "structure": {"origin_choice": 2, "cell": {"a": 9.999}, "sites": [["Lu", "16c", 0, 0, 0], ["Ti", "16d", 0.5, 0.5, 0.5], ["O", "8a", 0.125, 0.125, 0.125], ["O", "48f", 0.4179, 0.125, 0.125]], "relaxed_in": "r²SCAN", "starting_structure": "a calculated one from the Materials Project"}, "ground_state": {"method": "r²SCAN", "program": "dft", "energy_above_hull_meV_per_atom": 19, "magnetic_order": "none"}, "notes_on_the_results": {"notes": ["The lowest frequency is too near zero to tell whether the crystal would distort, since for such a vibration a real one under 20 cm⁻¹ can't be told from an imaginary one.", "Its harmonic spectrum, by frozen waves, has a mode of 18i cm⁻¹ at Γ, so the crystal may distort at 0 K, and all of this is for the undistorted structure.", "The remaining notes are on the crystal's structure and ground state.", "The crystal lies 19 meV per atom above another structure of this formula, one built by analogy with a form of Tb₂Ti₂O₇, in space group P2_1."]}, "run_times": {"this_property": ["r²SCAN relaxation in a fixed cell, 3 runs (22 atoms, 6×6×6 k-mesh): from 9 s (1 step) to 23 s (3 steps) on 16 vCPUs, summing to 45 s.", "r²SCAN DFPT Γ-point phonons with their ground state, 3 runs (22 atoms, 4×4×4 k-mesh): 54 to 62 s each on 16 vCPUs (AMD EPYC), summing to 2.9 min.", "Together these used 58 vCPU-minutes."]}}